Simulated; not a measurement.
{"formula": "RbBi5Te8", "space_group": "C2/m", "property": "point defect", "of": {"defect": "Te vacancy", "site": ["Te", "4i", 0.0724, 0, 0.6706]}, "method": {"name": "r²SCAN+rVV10 supercell at one k-point, searched from several starting structures in PBEsol, corrected for its size, and set against HSE06's band edges", "program": "VASP 6.6.1, with our DFT code for the band edges and the permittivity, and pydefect 0.10.1 for the correction", "known_error": "Seven anion vacancies' levels were 0.6 eV from measured ones on average; formation energies were 0.5 eV off for Schottky and Frenkel pairs, nearly all in halides, and a like calculation of neutral oxygen vacancies was 0.8 eV off."}, "notes": ["The remaining notes are on the crystal's structure and ground state.", "The ground state's two gaps alone don't show whether spin–orbit coupling has inverted the bands.", "Without spin–orbit coupling, the gap in r²SCAN+rVV10 of a compound of Pb, Bi or Po can be far wider than the real one, as it is in PbTe and Bi₂Te₃.", "With spin–orbit coupling a gap in r²SCAN+rVV10 is usually too narrow, unless the bands are inverted, so it needn't be nearer the real one than the gap without."], "caution": "Some of these results are doubtful; see the notes after them.", "values": {"host_band_gap_eV": 1.18, "stable_charges": [2, 0], "further_charges_may_be_stable": true, "transition_levels": [{"charges": "+2/0", "above_valence_band_eV": 0.66, "below_conduction_band_eV": 0.52}], "formation_energy_with_fermi_level_at_valence_band_top_eV": {"+2": -0.2, "+1": 0.54, "0": 1.12}, "formation_energy_with_fermi_level_in_mid_gap_eV": 0.97, "growth_for_these_energies": {"favours_the_defect": "most", "chemical_potentials_from_elements_at_0_K_eV": {"Te": -0.42}, "in_equilibrium_with": ["the phases into which the crystal would decompose, in its place", "solid Bi₂Te₃ from the Materials Project", "solid Bi₄Te₃ from the Materials Project"]}, "opposite_growth": {"chemical_potentials_from_elements_at_0_K_eV": {"Te": 0.0}, "in_equilibrium_with": ["the phases into which the crystal would decompose, in its place", "elemental Te"], "adds_to_formation_energy_eV": 0.42}, "capture_of_a_carrier": {"charge_before": 1, "captures": "electron", "zero_phonon_line_eV": 0.6, "relaxation_energy_eV": 0.27, "mean_phonon_energy_meV": 11, "huang_rhys_factor": 26.0, "classical_barrier_to_nonradiative_capture_eV": 0.1, "emission_peak_if_radiative_eV": 0.32, "emission_width_at_300_K_eV": 0.28}}, "structure": {"cell": {"a": 22.764, "b": 4.426, "c": 10.767, "beta": 103.05}, "sites": [["Rb", "2a", 0, 0, 0], ["Bi", "2d", 0, 0.5, 0.5], ["Bi", "4i", 0.1543, 0, 0.4658], ["Bi", "4i", 0.2032, 0, 0.8471], ["Te", "4i", 0.0724, 0, 0.6706], ["Te", "4i", 0.2666, 0, 0.3453], ["Te", "4i", 0.3369, 0, 0.9917], ["Te", "4i", 0.4176, 0, 0.6983]], "relaxed_in": "r²SCAN+rVV10", "starting_structure": "a guess, made by putting other elements into a known structure and scaling its cell"}, "ground_state": {"method": "r²SCAN+rVV10", "program": "our DFT code", "energy_above_hull_meV_per_atom": 34, "magnetic_order": "none"}, "notes_on_the_results": {"notes": ["Charges from +2 to 0 were calculated, in a supercell of 56 atoms whose images lie 13.2 Å apart. There, at one mean-value k-point, away from Γ, VASP relaxed nine defect structures with PBEsol, and then, with r²SCAN+rVV10, the best at each charge that the defect held. A relaxation stops, often at its first step in the second functional, once it is predicted to gain under 4 meV more in the first or 8 meV in the second, and that gain is counted. One that runs out of steps may have up to 50 meV left. The size correction (after Kumagai and Oba) uses a static permittivity taken as 48 to 68 by axis. In our DFT code's perturbation theory with r²SCAN a polar vibration is too near zero in frequency to fix the permittivity, and that vibration is taken as real and very soft. Of three sites it is on the one that is lowest at a charge of +2, by 0.02 and 0.22 eV in PBEsol. Its other charges were started only there, and on another site its levels may differ. Of the four sites that Te has, only three were calculated.", "Aligned by the mean electrostatic potential, HSE06's valence-band top lies 0.15 eV below r²SCAN+rVV10's, and its conduction-band bottom 0.05 eV above r²SCAN+rVV10's, whose gap is 0.98 eV with the supercell's settings. These values leave out spin–orbit coupling, which narrows the ground state's gap by 0.54 eV. Unless it is said below, a deep level stays put while those edges move, so its depth changes by that edge's shift.", "The level (+2/0) takes more than one electron at once, but there the charge +1 lies 0.08 eV higher, so near that a negative U isn't shown.", "At a charge of +2, its 4 nearest Bi (at first 3.10 to 3.19 Å away) move by up to 0.2 Å outwards and 0.1 Å inwards. At a charge of 0, its 4 nearest Bi (at first 3.10 to 3.19 Å away) move by 0.1 to 0.3 Å inwards.", "These energies put the crystal 34 meV per atom above its competing phases of other formulas, so it is taken as level with them, which narrows the chemical potentials' range or fixes them.", "At a charge of +1 the defect can capture an electron from the conduction-band bottom, which frees 0.60 eV. The atoms then move, by 6.3 amu^½ Å in mass-weighted distance, and give 0.27 eV to phonons, so the emission peaks at 0.32 eV. Of that relaxation, 0.06 eV is the correction for the cell's size, mostly for the ions' polarisation beyond it. The motion and its forces are only those within the cell. By the forces that set off that motion, the phonons' mean energy is 11 meV, and so the Huang–Rhys factor is 26. That makes the band 0.13 eV wide at half its height in the cold, and 0.28 eV at 300 K. The two states' parabolas cross 0.10 eV up, which is the classical barrier to capture without light. Any error in HSE06's gap passes into these energies. This capture is at the level (+1/0), 0.58 eV above the valence-band top and 0.60 eV below the conduction-band bottom. That isn't among the levels above, since the state at a charge of +1 misses being stable by 0.08 eV where it comes nearest. In that state, with one unpaired electron and 66% of the atoms' spin on two Bi and three Te, its 4 nearest Bi (at first 3.10 to 3.19 Å away) move about 0.05 Å inwards. Stiff modes rule the phonons' mean energy, so the Huang–Rhys factor is a lower bound. In our tests in GaN, this method's emission peaks were 0.15 to 0.9 eV too low.", "No run was made at a negative charge, since the search stops where PBEsol shows no level of the defect's own for more electrons, so such a state isn't ruled out.", "With the Fermi level less than 0.10 eV above the valence-band top its energy is below zero, so it would form until it had pushed the Fermi level back."]}, "run_times": {"this_property": ["Our DFT code, r²SCAN single point (14 atoms, 25 k-points): 14 s on 4 vCPUs (Intel Xeon).", "Our DFT code, r²SCAN single point (14 atoms, 96 k-points): 15 s on 16 vCPUs (Intel Xeon).", "Our DFT code, r²SCAN single point with band energies, 3 runs (14 atoms, 25 k-points): from 12 s (bands at 30 k-points) to 25 s (bands at 61 k-points) on 16 vCPUs, summing to 51 s.", "Our DFT code, r²SCAN single point with band energies (14 atoms, 60 k-points, bands at 4 k-points): 25 s on 4 vCPUs (Intel Xeon).", "Our DFT code, HSE06 single point with band energies (14 atoms, 36 k-points, bands at 7 k-points): 4.2 min on 32 vCPUs (Intel Xeon).", "Our DFT code, r²SCAN DFPT Γ-point phonons, permittivity and Born charges with their ground state (14 atoms, 60 k-points, 160-point k-mesh for the density and further k-points of its own for the field's response): 11 min on 16 vCPUs (Intel Xeon).", "Our DFT code, r²SCAN DFPT Γ-point phonons with their ground state (14 atoms, 192 k-points): 5.5 min on 16 vCPUs (Intel Xeon).", "pydefect, finite-size charge corrections, 9 runs: 2 to 3 s each on 4 vCPUs (AMD EPYC), summing to 24 s.", "Its runs, timed or not, include those on the perfect crystal, and any on an element, but not those behind its hull of competing phases."]}}